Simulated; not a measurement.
{"formula": "Hf2ZrBi", "space_group": "P2_1/m", "property": "electric field gradients and quadrupole couplings", "method": {"name": "r²SCAN", "program": "dft", "known_error": "In our tests on 74 crystals, 83 quadrupole couplings of various elements lay typically 10% from the measured ones, and within 25% four times in five, though small ones can be far off."}, "notes": ["The gradients are for atoms at rest. Vzz is the tensor's principal value of largest size. A coupling is the size of eQVzz/h, for the isotope's tabulated quadrupole moment Q (Stone, IAEA, INDC(NDS)-0833, 2021, and for Bi arXiv:2503.19488). A site's number counts its element's sites in the structure's order. The gradients are calculated with harder PAW data than usual, which can change the gradients at elements other than Bi by about a tenth.", "Spin–orbit coupling is left out, which can move the gradients at and beside Hf and Bi. In our tests it moved some heavy elements' by next to nothing, and Bi's in Bi₂Se₃ by over half."], "caution": "Some of these results are doubtful; see the notes after them.", "values": {"sites": {"Hf1": {"Vzz_1e21_V_per_m2": -5.5, "asymmetry": 0.45, "isotope": "177Hf", "quadrupole_coupling_size_MHz": 448, "highest_NQR_line_MHz": 94.0}, "Hf2": {"Vzz_1e21_V_per_m2": -6.05, "asymmetry": 0.81, "isotope": "177Hf", "quadrupole_coupling_size_MHz": 493, "highest_NQR_line_MHz": 98.3}, "Zr": {"Vzz_1e21_V_per_m2": -9.7, "asymmetry": 0.18, "isotope": "91Zr", "quadrupole_coupling_size_MHz": 41.3, "highest_NQR_line_MHz": 12.3}, "Bi": {"Vzz_1e21_V_per_m2": 3.64, "asymmetry": 0.38, "Vzz_axis": "at 87° to its shortest bond (to Zr)", "isotope": "209Bi", "quadrupole_coupling_size_MHz": 37.1, "highest_NQR_line_MHz": 6.11}}}, "structure": {"cell": {"a": 4.312, "b": 4.204, "c": 10.492, "beta": 98.91}, "sites": [["Hf", "2e", 0.0407, 0.25, 0.1083], ["Hf", "2e", 0.458, 0.25, 0.8933], ["Zr", "2e", 0.8611, 0.25, 0.612], ["Bi", "2e", 0.624, 0.25, 0.3293]], "relaxed_in": "r²SCAN", "starting_structure": "a calculated one from the Alexandria database"}, "ground_state": {"method": "r²SCAN", "program": "dft", "energy_above_hull_meV_per_atom": 0, "magnetic_order": "none"}, "notes_on_the_results": {"notes": ["By Löwdin's projections, Bi's p orbital along the axis of Vzz holds 1.25 electrons, and the two across it 1.26 each on average. These counts move charge from anions to cations, so they compare only between sites with like neighbours, and to about 0.03 electron. In our tests an imbalance of under 0.2 electron followed the gradient poorly.", "At Hf1, Hf2 and Zr, a coarser mesh of k-points may change the gradient by up to a quarter, or by 0.04 × 10²¹ V/m² where it is small.", "Where the asymmetry is near 1, Vzz's sign and axis say little."]}, "run_times": {"this_property": ["r²SCAN single point with electric field gradients, 2 runs (8 atoms, 800 eV cutoff): 61 s (1,040 k-points) and 2.1 min (2,160 k-points) on 16 vCPUs (AMD EPYC).", "r²SCAN single point (8 atoms, 480 k-points): 20 s on 16 vCPUs (AMD EPYC).", "Together these used 55 vCPU-minutes."]}}